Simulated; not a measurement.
{"formula": "In2MoO6", "space_group": "P4_2/mnm", "property": "band gap", "method": {"name": "HSE06, without phonons or spin–orbit coupling, but for the values that name the coupling", "program": "dft", "known_error": "In our tests on 25 oxides of early transition metals to which it gave 2 to 4 eV, HSE06 missed the measured gap, mostly an edge of absorption, by 0.4 eV on average, and was usually too wide."}, "structure": {"cell": {"a": 4.815, "c": 9.549}, "sites": [["In", "4e", 0, 0, 0.3354], ["Mo", "2a", 0, 0, 0], ["O", "4f", 0.2827, 0.2827, 0], ["O", "8j", 0.3118, 0.3118, 0.3505]], "relaxed_in": "r²SCAN", "starting_structure": "a calculated one from the Alexandria database"}, "values": {"band_gap_eV": 2.32, "gap_type": "direct", "valence_top_at": "Γ", "conduction_bottom_at": "Γ", "least_direct_gap_eV": 2.32, "band_gap_with_spin_orbit_eV": 2.32}, "ground_state": {"method": "r²SCAN", "program": "dft", "energy_above_hull_meV_per_atom": 79, "band_gap_eV": 1.34, "magnetic_order": "none"}, "notes_on_the_results": {"notes": ["Spin–orbit coupling doesn't change the gap in r²SCAN on this structure, and so is taken not to change HSE06's."]}, "run_times": {"this_property": ["HSE06 single point (18 atoms, 64 k-points): 20 s on 16 vCPUs (AMD EPYC).", "r²SCAN+SOC single point with band energies (18 atoms, 75 k-points, with a search for the band edges over many further k-points): 12 s on 16 vCPUs (AMD EPYC).", "Together these used 8.5 vCPU-minutes.", "Of these, the runs added for a study of the band edges with spin–orbit coupling (methods run: r²SCAN+SOC) used 3.2 vCPU-minutes.", "A calculation may also rest on runs that weren't added for it."]}}